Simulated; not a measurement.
{"formula": "Cu2V2O7", "space_group": "C2/m", "property": "altermagnetism and spin splitting", "method": {"name": "r²SCAN+U (U = 3 eV on Cu and 1 eV on V)", "program": "dft", "known_error": "Its classing of a given order agreed with a second analysis for all 137 antiferromagnets in our tests, so it is as sure as the calculated order and structure."}, "notes": ["The remaining notes are on the crystal's structure and ground state.", "In our tests on ten oxides and oxychlorides of divalent Cu, the gap in r²SCAN with a U missed measured ones by 0.4 eV on average, and was from 1.0 too narrow to 0.4 too wide.", "r²SCAN+U can choose the wrong magnetic order, or give one to a crystal that really has none."], "caution": "The crystal's structure or ground state is in some doubt; see the notes after the results.", "structure": {"cell": {"a": 7.472, "b": 8.193, "c": 5.094, "beta": 112.57}, "sites": [["Cu", "4g", 0, 0.3207, 0], ["V", "4i", 0.2032, 0, 0.4089], ["O", "2c", 0, 0, 0.5], ["O", "4i", 0.4051, 0, 0.7311], ["O", "8j", 0.1938, 0.1671, 0.2154]], "relaxed_in": "r²SCAN+U (U = 3 eV on Cu and 1 eV on V)", "starting_structure": "a calculated one from the Alexandria database"}, "values": {"is_altermagnet": false, "largest_spin_moment_within_a_sphere_μB": 0.71}, "measured": ["Measured on Cu2V2O7 (Fdd2): ordered moment 0.93 μB (for Cu, neutron diffraction).", "Measured on Cu2V2O7 (Fdd2): ordered moment 0.84 μB (for Cu, 5 K, neutron powder diffraction)."], "ground_state": {"method": "r²SCAN+U", "program": "dft", "energy_above_hull_meV_per_atom": 16, "magnetic_order": "antiferromagnetic"}, "notes_on_the_results": {"notes": ["In the calculated order, spins are opposed in all of the Cu–Cu pairs at 2.94 Å and in all at 3.91 Å. The real crystal's pattern can be another.", "It isn't an altermagnet, since an inversion takes one spin's atoms to the other's, which makes the two spins' bands the same at every k-point. None of the orders that were searched is one.", "The remaining notes are on the crystal's structure and ground state.", "The crystal lies 16 meV per atom above another structure of this formula, a measured one (COD 9009357) in space group C2/c.", "In rougher runs, whose k-points may differ, another magnetic order lies only 2.4 meV per Cu above the one that is given, and has a gap in r²SCAN+U that is about 0.3 eV narrower."]}}